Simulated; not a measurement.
{"material": "amorphous Si₄O₅N₂", "defect": "Os in place of Si", "method": "These results are calculated by density functional theory, in the hybrid HSE06 unless a key names another functional. The film is modelled by 6 periodic cells, with no surface, which were chosen from 32 for a low energy, a wide gap and few dangling bonds. First learned NEP potentials quenched them from the melt at about 4 K/ps and a chosen density, with springs against gas molecules, and the learned PET-MAD-S 1.6 annealed those. r²SCAN then aged each by keeping whichever of over 100 local disturbances lowered it, and r²SCAN+rVV10 relaxed it to zero stress. Plain r²SCAN then relaxed its atoms once more. Each site is a random Si atom of a cell. The film only relaxes about the defect, and isn't melted or annealed with it, so an impurity that was there during growth may be bonded otherwise. Our plane-wave PAW DFT code relaxed each charge at fixed volume and spin, first in r²SCAN (500 eV) from distorted starts and from the neighbouring charges' structures, and then in HSE06 (450 eV) from the best of those, at the k-point (¼, ¼, ¼), with Γ too for the band edges. Spin–orbit coupling and zero-point motion are left out. Charged cells have Kumagai and Oba's correction, and vertical levels that of Gake et al., both in our own code, with the film's dielectric constants from perturbation theory in r²SCAN, at Γ in one to three of its cells.", "known_error": "In our tests, mostly on vacancies, H and main-group guests in oxides and nitrides, a site's thermodynamic level in HSE06 moved by 0.05 eV in VASP at the same structures (root mean square), by 0.2 in a cell four times as large, and by 0.2 with 60% more starts, which moved a mean of six sites by 0.1. Most hardly moved, and a few by 1 eV or more. Those starts moved HSE06's vertical levels by 0.4 eV, and formation energies in both HSE06 and r²SCAN by 0.2, apart from two sites in Si₃N₄. Where we compared them, HSE06's gaps of such cells lay from about 1.5 eV under measured ones (SiO₂ and AlN) to about 1 over (Nb₂O₅), so whether a level near an edge is in a real film's gap isn't settled.", "check_against_measurements": "We found no measured level of an identified defect in an amorphous nitride. In HSE06, eleven vertical levels in amorphous oxides were 0.9 eV from measured absorption, photoemission and detrapping energies (root mean square), which misses our bar of 0.6, though an absorption also has the attraction that these leave out. The error in a change was 1.2 eV, against 2.1 for predicting none. HSE06's thermodynamic levels in two silicate glasses failed against redox potentials in melts: under 80% of pairs were in order, and changes were worse than predicting none. A melt compensates each charge and these cells don't, and the errors follow the defect's charge, by about 1 eV for each unit.", "warnings": ["Some of these results are doubtful; see the notes after them."], "definitions": "A level is the Fermi level at which two relaxed charges are equal in energy, whatever barrier lies between them. A vertical level keeps the atoms of its first charge, and has no attraction between electron and hole. Each method's edges are its own highest filled and lowest empty levels of the same cell with nothing added. They can be tail states, and they and the film's own traps can lie on the miscoordinated atoms that a fast quench leaves. U is the level at which a charge gains an electron less that at which it loses one. It is given only at sites where every carrier is on or beside the defect, and the spin on the Os changes in both steps with no bond between anions made or broken, so its mean needn't be the difference of the mean levels. A carrier counts as spread if under about half of it lies in a sphere of 15 atoms' volume. So small a cell can't hold a shallow, hydrogen-like state. A state with no unpaired electron is spin-restricted. Each method has its own state of each charge, which is the lowest that it found, except that one with a spread carrier has to be 0.7 eV lower to count, and one with a carrier trapped elsewhere 0.5 eV. Charges that weren't tried can be lower, as the film itself can trap further carriers. A bond is any contact within 0.45 Å of the covalent radii's sum that no third atom bridges at over 80°. Formation energies have the Fermi level at the method's own valence edge, and exchange atoms with hcp Os and Si. They leave out what the glass itself gained, where undoing the defect shows a gain. If the Os held all the change, its formal valence would be the charge plus 4. An atom's spin or share is that in its Voronoi cell.", "charges_tried": ["+2", "+1", "0", "−1", "−2"], "site": "5 of 6", "place_angstrom": [5.69, 0.29, 1.81], "bonds_of_the_Si_that_was_there_in_r2scan": "O at 1.66, N at 1.72, N at 1.73, N at 1.74 Å", "the_host_cells_atoms_by_number_of_bonds_in_r2scan": {"N": {"2": 1, "3": 19}, "O": {"2": 49, "3": 1}, "Si": {"4": 40}}, "structure_before_relaxing_made_from_the_r2scan_host": {"lattice_angstrom": [[11.436, -0.091, 0.064], [-0.092, 11.406, 0.148], [0.065, 0.148, 11.152]], "positions_angstrom": {"N1": [10.45, 8.49, 7.92], "N2": [9.74, 11.21, 1.17], "N3": [2.96, 6.52, 1.05], "N4": [5.6, 7.33, 1.32], "N5": [2.16, 5.39, 9.82], "N6": [3.51, 3.82, 0.92], "N7": [4.33, 5.38, 3.16], "N8": [11.22, 1.05, 9.98], "N9": [2.45, 9.31, 1.1], "N10": [0.33, 5.61, 5.06], "N11": [7.03, 7.51, 9.93], "N12": [4.31, 1.19, 1.29], "N13": [8.2, 6.93, 7.5], "N14": [7.2, 0.73, 1.1], "N15": [5.28, 9.98, 1.99], "N16": [6.26, 11.31, 6.02], "N17": [2.19, 2.65, 9.19], "N18": [9.1, 6.66, 4.91], "N19": [1.09, 6.95, 7.54], "N20": [9.8, 6.37, 9.81], "O21": [4.19, 5.6, 5.84], "O22": [6.23, 3.07, 0.58], "O23": [2.22, 8.06, 9.94], "O24": [4.86, 5.73, 10.52], "O25": [0.94, 4.33, 7.57], "O26": [7.29, 8.11, 3.23], "O27": [6.69, 2.39, 7.07], "O28": [11.41, 8.08, 5.4], "O29": [8.11, 5.45, 2.86], "O30": [5.93, 6.0, 7.82], "O31": [3.61, 6.83, 8.09], "O32": [10.62, 11.05, 7.28], "O33": [7.74, 1.95, 4.75], "O34": [1.38, 9.65, 6.94], "O35": [5.77, 0.77, 3.4], "O36": [5.89, 3.79, 4.95], "O37": [8.21, 4.31, 6.11], "O38": [3.22, 10.98, 3.24], "O39": [0.96, 0.05, 1.4], "O40": [11.27, 3.72, 9.96], "O41": [10.38, 4.05, 3.48], "O42": [2.35, 0.18, 10.29], "O43": [8.47, 3.08, 1.95], "O44": [10.83, 7.11, 2.96], "O45": [11.01, 2.24, 1.1], "O46": [3.73, 8.16, 3.11], "O47": [1.71, 4.38, 3.02], "O48": [0.44, 7.33, 0.61], "O49": [10.23, 5.76, 7.17], "O50": [0.22, 10.03, 10.8], "O51": [4.71, 2.51, 9.94], "O52": [1.6, 0.58, 7.84], "O53": [6.08, 8.7, 7.55], "O54": [3.87, 2.71, 3.37], "O55": [4.31, 1.54, 7.54], "O56": [10.2, 5.16, 1.26], "O57": [7.99, 11.05, 3.52], "O58": [0.58, 2.87, 4.9], "O59": [8.27, 10.01, 7.29], "O60": [7.67, 9.54, 1.24], "O61": [1.11, 0.33, 5.26], "O62": [4.05, 4.14, 7.96], "O63": [9.16, 7.47, 0.86], "O64": [9.38, 10.39, 9.61], "O65": [6.46, 6.28, 4.73], "O66": [7.49, 5.68, 11.44], "O67": [6.15, 11.28, 8.44], "O68": [10.83, 0.9, 3.4], "O69": [8.9, 2.52, 10.7], "O70": [1.83, 1.58, 3.05], "Si71": [0.71, 1.43, 4.19], "Si72": [5.82, 1.01, 7.18], "Si73": [3.29, 4.06, 2.65], "Si74": [7.16, 3.13, 5.7], "Si75": [1.98, 7.77, 0.42], "Si76": [6.14, 6.56, 11.08], "Si77": [6.46, 8.71, 1.93], "Si78": [10.53, 6.76, 1.38], "Si79": [0.43, 4.24, 4.03], "Si80": [8.2, 10.95, 1.85], "Si81": [5.21, 5.24, 4.64], "Si82": [10.77, 6.86, 4.54], "Si83": [9.67, 10.0, 8.05], "Si84": [0.43, 5.59, 6.76], "Si85": [7.76, 6.69, 3.84], "Si86": [3.83, 2.69, 8.61], "Si87": [10.4, 10.98, 10.72], "Si88": [9.7, 7.01, 8.34], "Si89": [2.21, 6.85, 8.86], "Si90": [10.54, 2.49, 10.7], "Si91": [0.77, 11.15, 6.87], "Si92": [4.67, 2.62, 0.38], "Si93": [3.62, 9.64, 2.38], "Si94": [8.71, 5.83, 6.33], "Si95": [0.4, 8.38, 6.9], "Si96": [3.38, 1.22, 2.77], "Si97": [1.27, 4.06, 9.17], "Si98": [7.68, 2.35, 0.74], "Si99": [6.68, 10.19, 7.3], "Si100": [4.44, 5.62, 7.44], "Si101": [7.05, 0.5, 4.37], "Si102": [8.53, 6.79, 10.74], "Si103": [6.75, 7.35, 8.24], "Si104": [4.18, 6.84, 2.22], "Si105": [1.48, 10.52, 0.4], "Si106": [1.43, 1.13, 9.33], "Si107": [9.27, 4.42, 2.36], "Si108": [3.35, 5.38, 11.11], "Si109": [11.04, 0.76, 1.8], "Os110": [5.69, 0.29, 1.81]}}, "gap_in_hse06_ev": 5.08, "gap_in_r2scan_ev": 4.14, "levels": [{"charges": "+2/+1", "above_valence_edge_in_hse06_ev": -0.2, "below_conduction_edge_in_hse06_ev": 5.29, "above_valence_edge_in_r2scan_ev": -0.66, "notes_on_hse06": ["Here it lies below the valence edge, so charge +2 is at best metastable."]}, {"charges": "+1/0", "above_valence_edge_in_hse06_ev": 1.68, "below_conduction_edge_in_hse06_ev": 3.4, "above_valence_edge_in_r2scan_ev": 1.18}, {"charges": "0/−1", "above_valence_edge_in_hse06_ev": 2.41, "below_conduction_edge_in_hse06_ev": 2.68, "above_valence_edge_in_r2scan_ev": 1.87}, {"charges": "−1/−2", "above_valence_edge_in_hse06_ev": 4.81, "below_conduction_edge_in_hse06_ev": 0.27, "above_valence_edge_in_r2scan_ev": 4.25}], "vertical_levels": [{"from_charge": "+2", "to_charge": "+1", "above_valence_edge_in_hse06_ev": 0.69, "below_conduction_edge_in_hse06_ev": 4.39}, {"from_charge": "+1", "to_charge": "+2", "above_valence_edge_in_hse06_ev": -1.05, "below_conduction_edge_in_hse06_ev": 6.13, "notes_on_hse06": ["Here it lies within the valence band."]}, {"from_charge": "+1", "to_charge": "0", "above_valence_edge_in_hse06_ev": 2.56, "below_conduction_edge_in_hse06_ev": 2.52}, {"from_charge": "0", "to_charge": "+1", "above_valence_edge_in_hse06_ev": -0.01, "below_conduction_edge_in_hse06_ev": 5.09, "notes_on_hse06": ["Here it lies within the valence band."]}, {"from_charge": "0", "to_charge": "−1", "above_valence_edge_in_hse06_ev": 3.37, "below_conduction_edge_in_hse06_ev": 1.71}, {"from_charge": "−1", "to_charge": "0", "above_valence_edge_in_hse06_ev": 1.55, "below_conduction_edge_in_hse06_ev": 3.54}, {"from_charge": "−1", "to_charge": "−2", "above_valence_edge_in_hse06_ev": 5.3, "below_conduction_edge_in_hse06_ev": -0.22, "notes_on_hse06": ["Here it lies within the conduction band."]}, {"from_charge": "−2", "to_charge": "−1", "above_valence_edge_in_hse06_ev": 3.28, "below_conduction_edge_in_hse06_ev": 1.81}], "u_by_charge_in_hse06_ev": {"+1": 1.89, "0": 0.72, "−1": 2.41}, "states_in_hse06": [{"charge": "+2", "unpaired_electrons": 0, "carriers": "on or beside the defect", "formation_energy_in_r2scan_ev": 6.4, "correction_included_in_hse06_ev": 1.61, "bonds_of_the_added_Os": "N at 1.67, N at 1.83, N at 1.84, O at 2.26 Å", "other_minima": [{"uncorrected_energy_over_this_in_hse06_ev": 0.16, "unpaired_electrons": 2, "carriers": "some trapped elsewhere in the film"}], "unpaired_electrons_tried_in_either_method": [0, 2], "starts": {"HSE06": 2, "r²SCAN": 19}, "largest_force_ev_per_angstrom": 0.015, "relaxed_positions_of_atoms_that_moved_over_0.15_angstrom": {"N1": [10.39, 8.51, 8.08], "N2": [9.91, 11.25, 1.6], "N4": [5.7, 7.13, 1.34], "N6": [3.54, 3.76, 0.68], "N7": [4.29, 5.15, 3.04], "N8": [11.32, 1.06, 10.27], "N10": [0.39, 5.72, 4.97], "N12": [4.82, 0.99, 0.52], "N14": [7.47, 0.8, 1.01], "N15": [5.23, 9.68, 1.72], "N16": [6.28, 11.26, 6.23], "O21": [4.12, 5.76, 5.7], "O26": [7.44, 8.07, 3.18], "O28": [11.17, 8.13, 5.44], "O32": [10.49, 11.12, 7.93], "O33": [7.57, 1.97, 4.84], "O34": [1.08, 9.84, 6.75], "O35": [5.36, 0.85, 3.91], "O36": [5.72, 3.77, 5.06], "O38": [3.39, 10.83, 3.09], "O39": [1.2, 0.18, 1.74], "O40": [11.4, 3.73, 10.07], "O42": [2.5, 0.39, 10.7], "O45": [11.09, 2.3, 1.32], "O46": [3.82, 7.98, 3.1], "O47": [1.69, 4.32, 2.75], "O50": [0.35, 10.13, 11.12], "O51": [4.82, 2.74, 9.63], "O52": [1.68, 0.14, 8.35], "O54": [3.63, 2.34, 2.81], "O55": [4.2, 1.54, 7.42], "O57": [7.75, 11.18, 3.64], "O58": [1.11, 3.17, 4.92], "O59": [8.16, 10.01, 7.86], "O60": [7.56, 9.77, 1.34], "O61": [0.53, 1.04, 6.15], "O62": [3.89, 4.21, 7.71], "O64": [9.42, 10.29, 10.14], "O65": [6.35, 6.23, 4.52], "O66": [7.53, 5.54, 11.36], "O67": [5.94, 11.29, 8.61], "O68": [11.41, 1.13, 3.69], "O69": [9.05, 2.64, 10.76], "O70": [2.58, 1.0, 4.66], "Si71": [1.08, 1.58, 4.78], "Si73": [3.23, 3.88, 2.4], "Si74": [7.02, 3.14, 5.82], "Si77": [6.57, 8.51, 1.91], "Si79": [0.57, 4.34, 3.96], "Si80": [8.32, 11.05, 2.12], "Si83": [9.59, 9.95, 8.53], "Si86": [3.76, 2.76, 8.39], "Si87": [10.51, 11.02, 11.07], "Si90": [10.7, 2.54, 10.88], "Si91": [0.56, 11.25, 7.33], "Si92": [4.79, 2.77, 0.06], "Si93": [3.61, 9.42, 2.37], "Si95": [0.24, 8.49, 6.89], "Si96": [3.78, 0.91, 3.59], "Si98": [7.82, 2.52, 0.72], "Si99": [6.6, 10.18, 7.56], "Si100": [4.36, 5.71, 7.3], "Si101": [6.82, 0.54, 4.58], "Si104": [4.2, 6.67, 2.16], "Si105": [1.59, 10.62, 0.69], "Si106": [1.54, 1.13, 9.6], "Si109": [11.27, 0.89, 2.12], "Os110": [5.96, -0.2, 0.77]}}, {"charge": "+1", "unpaired_electrons": 1, "carriers": "on or beside the defect", "lowest_of_the_charges_tried_at_fermi_levels": "below 1.68 eV", "formation_energy_in_r2scan_ev": 5.74, "correction_included_in_hse06_ev": 0.47, "bonds_of_the_added_Os": "N at 1.68, N at 1.87, N at 1.91, O at 2.31 Å", "atoms_with_most_spin": [{"atom": "Os110", "spin": 0.64}, {"atom": "N14", "spin": 0.19, "from_the_added_atom_angstrom": 1.9, "bonds": "Si at 1.71, Si at 1.72, Os at 1.91 Å"}], "unpaired_electrons_tried_in_either_method": [1, 3], "starts": {"HSE06": 1, "r²SCAN": 13}, "largest_force_ev_per_angstrom": 0.022, "relaxed_positions_of_atoms_that_moved_over_0.15_angstrom": {"N1": [10.37, 8.51, 8.07], "N2": [9.89, 11.24, 1.61], "N4": [5.7, 7.12, 1.36], "N6": [3.56, 3.77, 0.68], "N7": [4.28, 5.15, 3.04], "N8": [11.31, 1.07, 10.27], "N10": [0.39, 5.72, 4.97], "N12": [4.79, 1.07, 0.55], "N14": [7.46, 0.83, 1.02], "N15": [5.22, 9.65, 1.85], "N16": [6.27, 11.26, 6.23], "O21": [4.13, 5.78, 5.69], "O22": [6.35, 3.14, 0.45], "O26": [7.45, 8.07, 3.18], "O28": [11.17, 8.13, 5.43], "O32": [10.47, 11.12, 7.93], "O33": [7.55, 1.97, 4.82], "O34": [1.06, 9.85, 6.75], "O35": [5.33, 0.85, 3.94], "O36": [5.71, 3.77, 5.07], "O38": [3.32, 10.82, 3.13], "O39": [1.19, 0.18, 1.73], "O40": [11.41, 3.73, 10.08], "O42": [2.49, 0.38, 10.68], "O45": [11.09, 2.3, 1.31], "O46": [3.77, 7.94, 3.12], "O47": [1.69, 4.34, 2.74], "O50": [0.34, 10.13, 11.13], "O51": [4.82, 2.81, 9.61], "O52": [1.66, 0.15, 8.34], "O54": [3.58, 2.35, 2.84], "O55": [4.2, 1.55, 7.42], "O57": [7.74, 11.16, 3.65], "O58": [1.1, 3.18, 4.91], "O59": [8.14, 10.0, 7.87], "O60": [7.53, 9.77, 1.33], "O61": [0.49, 1.05, 6.14], "O62": [3.86, 4.21, 7.67], "O64": [9.42, 10.28, 10.14], "O65": [6.37, 6.21, 4.52], "O67": [5.92, 11.28, 8.6], "O68": [11.39, 1.13, 3.69], "O69": [9.07, 2.67, 10.75], "O70": [2.57, 1.0, 4.69], "Si71": [1.06, 1.58, 4.78], "Si73": [3.23, 3.87, 2.39], "Si74": [7.01, 3.14, 5.81], "Si77": [6.55, 8.53, 1.92], "Si79": [0.57, 4.34, 3.95], "Si80": [8.26, 11.09, 2.08], "Si83": [9.58, 9.95, 8.54], "Si86": [3.76, 2.78, 8.39], "Si87": [10.49, 11.02, 11.08], "Si90": [10.69, 2.54, 10.88], "Si91": [0.54, 11.26, 7.32], "Si92": [4.83, 2.76, 0.05], "Si93": [3.61, 9.41, 2.41], "Si95": [0.23, 8.49, 6.89], "Si96": [3.75, 0.9, 3.6], "Si98": [7.81, 2.48, 0.72], "Si99": [6.59, 10.18, 7.56], "Si100": [4.35, 5.71, 7.29], "Si101": [6.81, 0.53, 4.55], "Si104": [4.2, 6.66, 2.17], "Si105": [1.59, 10.61, 0.69], "Si106": [1.53, 1.13, 9.6], "Si108": [3.38, 5.39, 10.96], "Si109": [11.25, 0.88, 2.11], "Os110": [5.86, -0.19, 0.84]}}, {"charge": "0", "unpaired_electrons": 0, "carriers": "on or beside the defect", "lowest_of_the_charges_tried_at_fermi_levels": "above 1.68 eV and below 2.41 eV", "formation_energy_in_r2scan_ev": 6.93, "bonds_of_the_added_Os": "N at 1.83, N at 1.85, N at 1.86, O at 2.52 Å", "other_minima": [{"uncorrected_energy_over_this_in_hse06_ev": 0.47, "unpaired_electrons": 4}], "unpaired_electrons_tried_in_either_method": [0, 2, 4], "starts": {"HSE06": 2, "r²SCAN": 18}, "largest_force_ev_per_angstrom": 0.044, "relaxed_positions_of_atoms_that_moved_over_0.15_angstrom": {"N2": [9.75, 11.23, 1.41], "N4": [5.69, 7.16, 1.32], "N8": [11.24, 1.07, 10.15], "N12": [4.47, 1.15, 1.26], "N14": [7.34, 0.86, 1.04], "N15": [5.18, 9.69, 1.68], "O32": [10.65, 11.07, 7.52], "O33": [7.58, 1.96, 4.78], "O35": [5.35, 0.82, 3.83], "O36": [5.8, 3.85, 5.06], "O38": [3.38, 10.81, 3.18], "O39": [1.01, 0.1, 1.63], "O42": [2.39, 0.31, 10.6], "O50": [0.24, 10.09, 11.0], "O52": [1.69, 0.28, 8.19], "O54": [4.12, 2.8, 3.14], "O57": [7.73, 11.13, 3.59], "O58": [0.78, 2.97, 4.95], "O59": [8.28, 10.05, 7.51], "O60": [7.58, 9.68, 1.22], "O61": [1.14, 0.51, 5.63], "O64": [9.42, 10.37, 9.82], "O68": [11.11, 1.02, 3.57], "O69": [8.96, 2.66, 10.72], "O70": [2.35, 1.38, 3.54], "Si71": [1.02, 1.47, 4.38], "Si77": [6.53, 8.57, 1.85], "Si80": [8.15, 11.04, 1.99], "Si83": [9.69, 10.0, 8.24], "Si87": [10.41, 11.01, 10.92], "Si91": [0.8, 11.12, 7.1], "Si93": [3.58, 9.49, 2.35], "Si96": [3.93, 1.1, 3.04], "Si98": [7.71, 2.5, 0.71], "Si101": [6.79, 0.54, 4.46], "Si105": [1.48, 10.56, 0.61], "Si106": [1.47, 1.12, 9.53], "Si109": [11.09, 0.82, 1.98], "Os110": [5.76, -0.1, 0.81]}}, {"charge": "−1", "unpaired_electrons": 1, "carriers": "on or beside the defect", "lowest_of_the_charges_tried_at_fermi_levels": "above 2.41 eV and below 4.81 eV", "formation_energy_in_r2scan_ev": 8.8, "correction_included_in_hse06_ev": 0.2, "bonds_of_the_added_Os": "N at 1.91, N at 1.91, N at 1.95, O at 2.55 Å", "atoms_with_most_spin": [{"atom": "Os110", "spin": 0.69}, {"atom": "N12", "spin": 0.12, "from_the_added_atom_angstrom": 1.9, "bonds": "Si at 1.72, Si at 1.79, Os at 1.95 Å"}], "unpaired_electrons_tried_in_either_method": [1, 3, 5], "starts": {"HSE06": 1, "r²SCAN": 21}, "largest_force_ev_per_angstrom": 0.039, "relaxed_positions_of_atoms_that_moved_over_0.15_angstrom": {"N2": [9.73, 11.22, 1.33], "N4": [5.68, 7.17, 1.35], "N14": [7.35, 0.86, 0.88], "N15": [5.18, 9.72, 1.84], "O33": [7.54, 1.96, 4.72], "O35": [5.3, 0.81, 3.79], "O36": [5.8, 3.86, 5.07], "O38": [3.27, 10.83, 3.21], "O52": [1.62, 0.49, 7.98], "O54": [4.11, 2.81, 3.18], "O57": [7.69, 11.16, 3.49], "O58": [0.73, 2.91, 4.93], "O60": [7.56, 9.65, 1.17], "O61": [1.1, 0.36, 5.42], "O68": [11.06, 1.02, 3.47], "O69": [8.95, 2.74, 10.66], "O70": [2.28, 1.46, 3.39], "Si71": [0.98, 1.44, 4.27], "Si80": [8.09, 11.07, 1.87], "Si96": [3.88, 1.1, 2.95], "Si98": [7.69, 2.5, 0.67], "Si101": [6.75, 0.54, 4.38], "Os110": [5.73, -0.13, 0.69]}}, {"charge": "−2", "unpaired_electrons": 4, "carriers": "on or beside the defect", "lowest_of_the_charges_tried_at_fermi_levels": "above 4.81 eV", "formation_energy_in_r2scan_ev": 13.05, "correction_included_in_hse06_ev": 1.05, "bonds_of_the_added_Os": "N at 1.99, N at 2.02, N at 2.06 Å", "atoms_with_most_spin": [{"atom": "Os110", "spin": 2.95}, {"atom": "N12", "spin": 0.25, "from_the_added_atom_angstrom": 2.0, "bonds": "Si at 1.68, Si at 1.75, Os at 1.99 Å"}, {"atom": "N15", "spin": 0.2, "from_the_added_atom_angstrom": 2.0, "bonds": "Si at 1.67, Si at 1.67, Os at 2.02 Å"}, {"atom": "N14", "spin": 0.19, "from_the_added_atom_angstrom": 2.1, "bonds": "Si at 1.67, Si at 1.67, Os at 2.06 Å"}], "unpaired_electrons_tried_in_either_method": [0, 2, 4], "starts": {"HSE06": 1, "r²SCAN": 17}, "largest_force_ev_per_angstrom": 0.025, "relaxed_positions_of_atoms_that_moved_over_0.15_angstrom": {"N4": [5.75, 7.11, 1.39], "N12": [4.13, 1.3, 1.23], "N14": [7.39, 0.79, 0.71], "N15": [5.23, 9.62, 1.8], "O21": [4.14, 5.74, 5.82], "O32": [10.59, 11.06, 7.47], "O33": [7.52, 1.98, 4.72], "O35": [5.27, 0.87, 3.77], "O36": [5.75, 3.85, 5.12], "O38": [3.3, 10.83, 3.17], "O39": [1.04, 0.21, 1.44], "O50": [0.22, 10.09, 10.93], "O51": [4.74, 2.7, 9.92], "O54": [4.02, 2.85, 3.26], "O57": [7.66, 11.22, 3.44], "O61": [0.95, 0.31, 5.39], "O64": [9.4, 10.36, 9.76], "O66": [7.57, 5.57, 11.35], "O68": [11.03, 1.06, 3.43], "O69": [8.95, 2.78, 10.62], "O70": [2.25, 1.41, 3.47], "Si71": [0.92, 1.44, 4.27], "Si80": [8.07, 11.06, 1.8], "Si96": [3.83, 1.14, 2.95], "Si101": [6.72, 0.56, 4.34], "Os110": [5.5, -0.03, 0.67]}}], "notes_on_the_results": {"warnings": ["HSE06 often shares a hole between two O in silica, as at five of our six sites of Al there, where spin resonance finds it on one."]}}